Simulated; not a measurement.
{"formula": "La2Au3Al", "space_group": "Pmm2", "property": "optical response and colour of a metal", "method": {"name": "r²SCAN", "program": "dft", "known_error": "In our tests on 21 metals, its reflectance near 633 nm missed the measured one by 4 percentage points in the median, but by 19 to 28 in copper, TiN and AuAl₂, and in an earlier test by 38 in VN."}, "notes": ["The spectrum is that of independent particles, without local fields or spin–orbit coupling. The free electrons' damping isn't calculated, but taken as 0.1 eV. The transitions between bands are smeared by 0.1 eV, and their lifetimes, which would smooth peaks and dips, are left out.", "A reflectance is a flat surface's at normal incidence, and the colour is that of its mirror reflection in daylight. They and ε are means over polarisations. The film is free-standing and has that mean ε, and the sunlight is AM1.5G. The sphere is far smaller than the wavelength, and a value for a range is a mean over photon energy.", "r²SCAN puts the filled d bands of Au too high, so any transitions from them begin too low, in a true metal by some tenths of an eV. r²SCAN misplaces the f levels of La, so the transitions from or to them are unreliable.", "The lowest plasmon is taken as the first energy at which ε₁ rises through zero with an ε₂ under 2, or under 5 if that zero is sharp. The strongest peak of energy loss can lie far higher. Over 8 eV ε₁ often grazes zero, so the plasmon can be many eV wide, and another zero could have counted. Its energy hasn't been tested against measurement."], "structure": {"cell": {"a": 3.825, "b": 4.624, "c": 8.198}, "sites": [["La", "1a", 0, 0, 0], ["La", "1b", 0, 0.5, 0.4784], ["Au", "1c", 0.5, 0, 0.331], ["Au", "1c", 0.5, 0, 0.6745], ["Au", "1d", 0.5, 0.5, 0.1308], ["Al", "1d", 0.5, 0.5, 0.8127]], "relaxed_in": "r²SCAN", "starting_structure": "a calculated one from the Open Quantum Materials Database"}, "values": {"unscreened_plasma_energy_of_free_electrons_eV": 3.59, "least_unscreened_plasma_energy_over_polarisations_eV": 3.02, "polarisation_of_plasmon_and_onset": "along c", "lowest_plasmon_eV": 11.9, "interband_onset_eV": null, "reflectance_percent": {"450 nm": 45, "550 nm": 53, "633 nm": 59, "650 nm": 60}, "permittivity_at_633_nm": {"ε1": -6.6, "ε2": 12}, "interband_ε2": {"0.5 eV": 106, "0.75 eV": 66, "1 eV": 36, "1.25 eV": 23, "1.5 eV": 17, "2 eV": 11, "3 eV": 6.7, "5 eV": 7.2}, "plasmonic_quality_−ε1/ε2_at_633_nm": 0.57, "colour_CIELAB": {"L*": 78, "a*": 1, "b*": 9, "C*": 10}, "sunlight_absorbed_by_an_opaque_piece_percent": 38, "daylight_through_a_10_nm_film_percent": 39, "width_of_hyperbolic_range_eV": 0.0, "absorption_of_a_small_sphere_in_water_um2_per_um3": {"400 to 700 nm": 28, "700 to 1350 nm": 5.8}, "mean_interband_ε2_from_800_to_2500_nm": 45}, "ground_state": {"method": "r²SCAN", "program": "dft", "energy_above_hull_meV_per_atom": 8, "magnetic_order": "none"}, "notes_on_the_results": {"notes": ["The free electrons' plasma energy is 3.59 eV (3.7 along a, 3.0 along b and 4.0 along c). The plasmon is given for light polarised along c, where the crystal conducts best. That polarisation's ε₁ first rises through zero at 3.07 eV, but with an ε₂ of 5.8 that is too damped to count as a plasmon. The lowest zero that is sharp, or has little loss, is the plasmon at 11.90 eV.", "Up to 8 eV, the mean ε₂ of the transitions between bands has a local peak of 8.7 at 4.3 eV. For light polarised along c, the ε₂ of the transitions between bands is already over 1 at 0.3 eV, the lowest energy that is looked at, so no onset is given. A clear window, in which it stays under 1 just above the plasmon, is looked for only where the plasmon lies under 5 eV.", "At 633 nm, by axis, ε is −4.3 + 12i along a, −9.0 + 12i along b and −6.5 + 11i along c. Depending on the polarisation, it reflects 54% along a, 64% along b and 59% along c, a contrast of 11 points by the unrounded values.", "Between 0.5 and 5 eV, a small sphere of it in water absorbs with its most prominent peak at 3.08 eV, where its cross-section for each volume is 41 μm² per μm³ and ε is −1.8 + 6.2i for the polarisation that absorbs most. By 5 eV that cross-section has risen further, to 58. The sphere's plasmon needs ε₁ near −3.5 and a small ε₂.", "From 4.36 eV to 5.67 eV, ε₁ is negative for one polarisation and positive for another, and that is the widest of several such stretches. But to count as hyperbolic it has to be larger in size than ε₂ in both, and no such range is 0.05 eV wide. Within that stretch it comes nearest at 4.53 eV, where ε is −1.2 + 8.2i along a, 1.1 + 8.0i along b and 0.60 + 8.9i along c."]}, "run_times": {"this_property": ["r²SCAN single point with independent-particle optics (6 atoms, 392 k-points, 65 empty bands): 22 min on 4 vCPUs (AMD EPYC)."]}}